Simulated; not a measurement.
{"formula": "La6Rh2O", "space_group": "P2_1/c", "property": "plasma frequency and Fermi velocity", "method": {"name": "r²SCAN", "program": "The DFT code and BoltzTraP2 26.3.1", "known_error": "In our tests on 28 metals, its plasma frequencies missed the measured ones by 13% in the median and were mostly too high, most of all in the magnets Fe and FeSn, at 1.7 and 2.6 times the measured."}, "notes": ["BoltzTraP2 interpolated the bands from 2349 irreducible k-points. The sums over the Fermi surface are at 300 K, without spin–orbit coupling. The plasma frequency is Drude's, unscreened. All electrons are taken to have one mean free path λ, which isn't calculated. Correlations that make electrons heavier are left out.", "These are the figures of the magnetic order that is given, and can change much with that order."], "caution": "The crystal's structure or ground state is in some doubt; see the notes after the results.", "structure": {"cell": {"a": 6.75, "b": 7.287, "c": 12.382, "beta": 124.67}, "sites": [["La", "4e", 0.0951, 0.1699, 0.4316], ["La", "4e", 0.2512, 0.6619, 0.4366], ["La", "4e", 0.3744, 0.0495, 0.2424], ["Rh", "4e", 0.2122, 0.1214, 0.7675], ["O", "2a", 0, 0, 0]], "relaxed_in": "r²SCAN", "starting_structure": "a calculated one from the Alexandria database"}, "values": {"plasma_frequency_eV": 1.64, "rms_fermi_velocity_1e5_m_per_s": 1.86, "resistivity_times_mean_free_path_1e-16_ohm_m2": 36.8, "lowest_plasma_frequency_eV": 1.44, "highest_plasma_frequency_eV": 1.75, "resistivity_times_mean_free_path_along_best_axis_1e-16_ohm_m2": 32.5, "resistivity_times_mean_free_path_along_worst_axis_1e-16_ohm_m2": 44.5, "spin_polarisation_of_current_percent": 6}, "ground_state": {"method": "r²SCAN", "program": "dft", "energy_above_hull_meV_per_atom": 33, "magnetic_order": "ferromagnetic"}, "notes_on_the_results": {"notes": ["The plasma frequency is 1.75 eV at 9° from a, 1.72 along b and 1.44 at 9° from the normal to the ab plane, with a root mean square of 1.64.", "The resistivity times λ is 32.5 × 10⁻¹⁶ Ω m² at 10° from a, 35.4 along b and 44.5 at 10° from the normal to the ab plane, with a harmonic mean of 36.8.", "The mean plasma frequency is 1.20 eV for the majority spin and 1.12 eV for the minority spin, which add in squares. In these sums the two spins have 0.38 and 0.45 states per eV and atom, with root-mean-square velocities of 2.02 and 1.72 × 10⁵ m/s. With one relaxation time, the current's spin polarisation is 6%, in favour of the majority spin.", "The remaining notes are on the crystal's structure and ground state.", "DFT often gives a metal weak moments that the real one lacks, so this one's may not be real."]}, "run_times": {"this_property": ["r²SCAN single point with band energies, 15 runs (18 atoms, 200 k-points, spin-polarised): from 2.3 min (bands at 53 k-points) to 8.8 min (bands at 430 k-points) on 16 vCPUs, summing to 88 min.", "BoltzTraP2, band interpolation and Boltzmann transport, 5 runs (18 atoms): from 3 s (25 bands, 124 irreducible k-points) to 28 s (25 bands, 2,349 irreducible k-points) on 4 vCPUs (AMD EPYC), summing to 46 s.", "Together these used 24 vCPU-hours."]}}